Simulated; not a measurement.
{"formula": "Mg2SiO4", "space_group": "Pnma", "property": "relaxed structure and ground state", "method": {"name": "r²SCAN", "program": "VASP 6.6.1", "in_general": "The crystal is relaxed with density functional theory in VASP, a plane-wave PAW code, using r²SCAN, a meta-GGA functional, with spin. DFT starts from a learned potential's guess (PET-MAD or PET-OMat) where that lies near the starting structure, and from the starting structure too where the guess goes far. A few collinear magnetic orders are tried wherever a moment survives, and the relaxation keeps the starting symmetry unless such an order lowers it. All this is at 0 K, for perfectly ordered crystals, without zero-point energy, spin–orbit coupling, a Hubbard U or long-range dispersion forces. VASP gives the energies, forces and stresses, and our own optimiser moves the atoms and the cell, with the stress corrected for the finite cutoff."}, "values": {"volume_Å3_per_atom": 10.27, "density_g_per_cm3": 3.25, "formation_energy_eV_per_atom": -3.092, "cohesive_energy_eV_per_atom": 5.85, "band_gap_eV": 5.69, "least_direct_gap_eV": 5.69, "magnetic_order": "none"}, "structure": {"cell": {"a": 10.164, "b": 5.963, "c": 4.746}, "sites": [["Mg", "4a", 0, 0, 0], ["Mg", "4c", 0.2233, 0.25, 0.4913], ["Si", "4c", 0.4062, 0.25, 0.9258], ["O", "4c", 0.0538, 0.25, 0.7225], ["O", "4c", 0.4085, 0.25, 0.2662], ["O", "8d", 0.1631, 0.5323, 0.2758]], "relaxed_in": "r²SCAN", "starting_structure": "a measured one from the Crystallography Open Database", "before_relaxation": {"space_group": "Pnma", "cell": {"a": 10.201, "b": 5.983, "c": 4.755}, "sites": [["Mg", "4a", 0, 0, 0], ["Mg", "4c", 0.2227, 0.25, 0.4915], ["Si", "4c", 0.406, 0.25, 0.9264], ["O", "4c", 0.0531, 0.25, 0.7211], ["O", "4c", 0.4084, 0.25, 0.2653], ["O", "8d", 0.1627, 0.5332, 0.2778]]}}, "measured": ["Measured at an unlisted temperature: a = 10.201 Å, b = 5.983 Å and c = 4.755 Å (Yamazaki and Toraya, Journal of Applied Crystallography, 1999; COD 9014297). The relaxed volume is 0.9% smaller. In the measured cell, the relaxed fractional coordinates put every atom within 0.02 Å of its measured place."], "notes_on_the_results": {"notes": ["Relaxed Mg₂SiO₄: space group Pnma, 28 atoms in the primitive cell, 10.27 Å³ per atom, 3.25 g/cm³", "Neighbours: Mg1 has 6 O (2 at 2.06, 2 at 2.08 and 2 at 2.12 Å) [MgO₆ octahedron, angles 75 to 105°]. Mg2 has 6 O at 2.04 to 2.20 Å [MgO₆ octahedron, angles 72 to 109°]. Si has 4 O (1 at 1.62, 2 at 1.64 and 1 at 1.66 Å) [SiO₄ tetrahedron, angles 102 to 116°]. O1 has 1 Si at 1.66 Å and 3 Mg (1 at 2.04 and 2 at 2.06 Å). O2 has 1 Si at 1.62 Å and 3 Mg (2 at 2.08 and 1 at 2.16 Å). O3 has 1 Si at 1.64 Å and 3 Mg (1 at 2.06, 1 at 2.12 and 1 at 2.20 Å). The shortest Mg–Si distance is 2.69 Å, Mg–Mg 2.98 Å and Si–Si 3.61 Å.", "Formation energy: −3.092 eV per atom, from hcp Mg (space group P6_3/mmc), Si (space group Fd-3m) and O₂ molecules.", "Magnetism: no moments survive from a start with parallel spins.", "Band gap (r²SCAN): 5.69 eV, direct, at Γ."]}, "run_times": {"this_calculation": ["VASP, r²SCAN single point (28 atoms, 16 k-points, spin-polarised, light settings): 4.3 min on 4 vCPUs (Intel Xeon).", "VASP, r²SCAN single point (28 atoms, 105 k-points): 2.2 min on 16 vCPUs (AMD EPYC).", "The learned potential PET-OMat, finite-difference Hessian to precondition DFT's relaxation (28 atoms): 10 s on 4 vCPUs (AMD EPYC).", "VASP, r²SCAN relaxation (28 atoms, 16 k-points, 2 steps): 2.3 min on 16 vCPUs (AMD EPYC).", "VASP, r²SCAN single point with band energies (28 atoms, 36 k-points, bands at 76 k-points): 4.0 min on 16 vCPUs (Intel Xeon).", "Together these used 2.6 vCPU-hours."]}}